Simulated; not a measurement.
{"formula": "CoRh5S8", "space_group": "F-43m", "property": "magnetic ground state among collinear orders", "method": {"name": "r²SCAN", "program": "dft", "known_error": "On insulators without a U in our tests, it told rightly whether a magnet has a net moment or is an antiferromagnet in 124 of 135, missed measured ordered moments by 0.4 μB on average, and gave an order to 9 of 22 that really have none. Its competing phases and elements may have used any of our builds. Put on one zero, their energies agreed within 0.13 meV per atom in nine of ten, but about one magnetic run in fifty ended in another state."}, "notes": ["The moments are spins alone, and a site's is that within a sphere whose radius is about 0.4 of its atom's shortest bond.", "A label such as Rh1 counts that element's sites, in the structure's order.", "r²SCAN's large moments can open a gap in a chalcogenide or pnictide of Fe, Co or Ni that is really a metal, as FeSe is, though a real gap may also be over twice as wide."], "caution": "Some of these results are doubtful; see the notes after them.", "values": {"magnetic_order": "ferrimagnetic", "kind_of_order_is_decided_in_this_method": true, "net_moment_μB_per_formula_unit": 0.0, "site_moments_μB": {"Co": 1.98, "Rh1": -0.91, "Rh2": -0.1, "S1": -0.05}, "list_of_orders": [{"order": "the ground state's order (spins opposed in all of the Co–Rh1 pairs at 4.26 Å and none of the Rh1–Rh1 pairs at 6.95 Å)", "energy_meV_per_magnetic_atom": 0}, {"order": "spins opposed in 3/4 of the Co–Rh1 pairs at 4.26 Å and half of the Rh1–Rh1 pairs at 6.95 Å", "energy_meV_per_magnetic_atom": 78}, {"order": "spins opposed in half of the Co–Rh1 pairs at 4.26 Å and 2/3 of the Rh1–Rh1 pairs at 6.95 Å", "energy_meV_per_magnetic_atom": 81}]}, "structure": {"cell": {"a": 9.83}, "sites": [["Co", "4a", 0, 0, 0], ["Rh", "4c", 0.25, 0.25, 0.25], ["Rh", "16e", 0.625, 0.625, 0.625], ["S", "16e", 0.3854, 0.3854, 0.3854], ["S", "16e", 0.8671, 0.8671, 0.8671]], "relaxed_in": "r²SCAN", "starting_structure": "a calculated one from the Alexandria database"}, "ground_state": {"method": "r²SCAN", "program": "dft", "energy_above_hull_meV_per_atom": 48}, "notes_on_the_results": {"notes": ["By their coarse meshes of k-points, the list's energies can be several meV off.", "Spins are opposed in all of the Co–Rh1 pairs at 4.26 Å.", "This is the lowest state found from seven collinear starts. The list's distances and energies, per magnetic atom, are from rougher runs with fewer k-points, on the structure relaxed from parallel spins. Some spins of a parallel start turned over by themselves, so there is no relaxed parallel state to compare with. The list leaves out further states, from +93 up. The atoms that count as magnetic here are all of the Co and 1/5 of the Rh.", "The ground state leaves out spin–orbit coupling, which is strong on Rh, and can change or remove the moments, and with them the order and any gap."]}}